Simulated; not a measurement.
{"reaction": "SeH(NHtBu) → SeH(NH2) + Me2C=CH2", "what": "Loss of an alkene from NHtBu in (tert-butylamido)hydridoselenium, in the gas", "ligands": {"NHtBu": "tert-butylamido", "NH2": "amido"}, "about": "Each species is calculated as one uncharged molecule in vacuum, in its lowest form found, whatever its form in a real solid, liquid or vapour. Molecules are chosen to fill series, and some have never been made.", "series": ["Loss of an alkene from NHtBu in MH(NHtBu), in the gas", "Loss of an alkene from X in SeHX, in the gas"], "method": {"program": "The DFT code, in Gaussian basis sets, with all electrons and scalar relativity (X2C).", "structures": "Shapes, conformers and spins were searched with the learned potential OrbMol-v2. The lowest few of each spin were then relaxed in PBE0-D3(BJ), which also gave the harmonic vibrations. That used x2c-TZVPPall on C and H, and the energies' basis on other atoms.", "energies": "Single points on those structures, each with a search for lower electronic states, in x2c-TZVPPall (quadruple zeta from K on) with added diffuse functions, and with no counterpoise correction. Open shells are unrestricted, and so is a singlet where that lowers it. Each species has the spin that is lowest in ωB97M-V, which is the main method. ωB97M(2) is a double hybrid.", "CCSD(T)": "On restricted Hartree–Fock orbitals, in x2c-TZVPPall, plus MP2's change on going to x2c-QZVPPall with added diffuse functions. Hf to Hg instead have cc-pwCVTZ-PP and cc-pwCVQZ-PP, with core potentials. The valence is correlated, with any shells just under it, and the rest is frozen. It isn't extrapolated to a complete basis.", "thermal_terms": "An ideal gas at 1 bar, of rigid rotors with PBE0-D3(BJ)'s unscaled harmonic vibrations. The entropy of modes under about 100 cm⁻¹ is damped by Grimme's formula. Only one conformer counts, so entropies and free energies of floppy molecules are rough. All the methods share these terms, and the spin–orbit shift.", "charges_and_bond_orders": "Intrinsic charges and spin populations come from the DFT code's own form of intrinsic atomic orbitals, and bond orders are Wiberg–Mayer indices in similar orbitals.", "spin_orbit_coupling": "Only degenerate radicals' first-order lowering is counted, from their PBE0 orbitals, or for a free atom from the DFT code's built-in PBE atom."}, "check_against_measurements": "This kind of step is unchecked, as the check had no such case. On 16 measured enthalpies of reductive elimination (of H2, CH4, SiH4 or a halogen, mostly from groups 13 and 14), ωB97M-V is off by a mean of 11 kJ/mol (3.7%), and passes the marks that were set beforehand.", "check_of_the_search": "Of 139 random reactions that were searched again, with 2.5 times the effort and other random starts, 0 of 263 species and 2 of 32 saddles came out over 4 kJ/mol lower. The largest fall in a barrier was 41 kJ/mol (13%). The reaction enthalpies moved by a mean of 0.1 kJ/mol (0.04%). That leaves out 1 whose repeat hadn't ended.", "doubts": ["Some of these results are doubtful; see the notes after them."], "products_less_reactants": {"enthalpy_at_298_K_kJ_per_mol": {"ωB97M-V": 74.2, "PBE0-D3(BJ)": 80.9, "r²SCAN-D4": 75.0, "ωB97M(2)": 79.0, "CCSD(T)": 76.6}, "agreement": "The 5 values agree on its sign. They span 7 kJ/mol, or 9% of ωB97M-V's.", "its_parts_kJ_per_mol": {"ωB97M-V electronic energy": 82.6, "spin–orbit shift": 0.0, "PBE0-D3(BJ) zero-point energy": -11.7, "heating to 298 K": 3.4}, "PBE0-D3(BJ)_entropy_at_298_K_J_per_mol_K": 173, "ωB97M-V_Gibbs_energy_at_1_bar_kJ_per_mol": {"298 K": 23, "500 K": -13, "700 K": -47}, "D3(BJ)_dispersion's_part_of_PBE0's_value_kJ_per_mol": 15.1}, "barrier": {"path": "One step, in the reactant's spin, in which a hydrogen moves from the alkyl group's second carbon to the ligand's donor atom, whose bond to that group breaks. No other mechanism was searched, and one may be faster.", "search": "It's the lowest found in 24 tries with the learned potential OrbMol-v2, refined in PBE0-D3(BJ). Only the potential's own saddle, which lies close by, was followed downhill to both sides.", "check_against_measurements": "This kind of step is unchecked, as the check had no such case. A check on 9 measured activation energies (of β-hydride elimination from alkyls of B, Al and Ga, and of the decay of SiH4, Si2H6 and GeH4) missed its marks, as only 5 gave a saddle in PBE0. With ωB97M-V added for such saddles, 9 of the same cases give one, and ωB97M-V is off by a mean of 10 kJ/mol (6.3%), and most on Si2H6, whose saddle lies under its products. Its changes between like molecules are 83% off, and too few are clear for a verdict.", "from_the_separate_reactants_to_the_saddle_without_tunnelling": {"enthalpy_at_298_K_kJ_per_mol": {"ωB97M-V": 284.8, "PBE0-D3(BJ)": 250.5, "r²SCAN-D4": 226.1, "ωB97M(2)": 276.9, "CCSD(T)": 259.8}, "agreement": "The 5 values agree on its sign. They span 59 kJ/mol, or 21% of ωB97M-V's.", "its_parts_kJ_per_mol": {"ωB97M-V electronic energy": 300.1, "spin–orbit shift": 0.0, "PBE0-D3(BJ) zero-point energy": -15.9, "heating to 298 K": 0.6}, "PBE0-D3(BJ)_entropy_at_298_K_J_per_mol_K": 6, "ωB97M-V_Gibbs_energy_at_1_bar_kJ_per_mol": {"298 K": 283, "500 K": 282, "700 K": 280}, "D3(BJ)_dispersion's_part_of_PBE0's_value_kJ_per_mol": -0.2}, "saddle_in_PBE0-D3(BJ)": {"imaginary_wavenumber_cm⁻¹": 1175, "breaking": [{"bond": "C–H", "length_Å": 1.664, "order": 0.26}, {"bond": "N–C", "length_Å": 1.564, "order": 0.84}], "forming": [{"bond": "N–H", "length_Å": 1.15, "order": 0.6}], "moving_hydrogen's_intrinsic_charge_e": 0.28, "centre's_intrinsic_charge_e": -0.1, "atoms_Å": "Se 0.000 0.000 0.000; H -0.429 -1.033 0.943; C -3.646 1.929 0.969; C -3.054 1.020 -0.030; C -3.048 1.469 -1.475; C -3.466 -0.427 0.123; N -1.623 1.171 0.583; H -2.130 1.551 1.542; H -4.350 1.519 1.683; H -3.787 2.968 0.695; H -2.352 0.878 -2.074; H -4.045 1.352 -1.900; H -2.773 2.524 -1.556; H -2.831 -1.087 -0.471; H -4.498 -0.544 -0.211; H -3.411 -0.738 1.168; H -1.286 2.070 0.228"}}, "rates": {"method": "Transition-state theory for this one path, with no tunnelling or recrossing. It's capped where the step or its reverse would outrun the collisions of hard spheres 5 Å across. It's the forward rate alone, in the high-pressure limit, so a small molecule at a reactor's pressure can be far slower, and a surface far faster. The rates aren't checked against measurements, and an error of 10 kJ/mol changes one 8-fold at 300 °C. The methods share their entropies, whose error can be tenfold too, and isn't in the spread.", "200 °C": {"log10_of_the_rate_per_s": {"ωB97M-V": -18.1, "PBE0-D3(BJ)": -14.4, "r²SCAN-D4": -11.7, "ωB97M(2)": -17.3, "CCSD(T)": -15.4}, "spread_across_methods_in_powers_of_ten": 6.5, "in_ωB97M-V": {"set_by": "the saddle", "ΔH_kJ_per_mol": 285, "log10_of_the_prefactor_of_exp(−ΔH/RT)_per_s": 13.3}}, "300 °C": {"log10_of_the_rate_per_s": {"ωB97M-V": -12.6, "PBE0-D3(BJ)": -9.4, "r²SCAN-D4": -7.2, "ωB97M(2)": -11.8, "CCSD(T)": -10.3}, "spread_across_methods_in_powers_of_ten": 5.3, "in_ωB97M-V": {"set_by": "the saddle", "ΔH_kJ_per_mol": 285, "log10_of_the_prefactor_of_exp(−ΔH/RT)_per_s": 13.4}}, "400 °C": {"log10_of_the_rate_per_s": {"ωB97M-V": -8.6, "PBE0-D3(BJ)": -6.0, "r²SCAN-D4": -4.1, "ωB97M(2)": -8.0, "CCSD(T)": -6.7}, "spread_across_methods_in_powers_of_ten": 4.6, "in_ωB97M-V": {"set_by": "the saddle", "ΔH_kJ_per_mol": 285, "log10_of_the_prefactor_of_exp(−ΔH/RT)_per_s": 13.5}}}, "species": [{"species": "SeH(NHtBu)", "name": "(tert-butylamido)hydridoselenium", "formula": "C4H11NSe", "spin": "singlet", "starts_relaxed": {"by the learned potential": 32, "by DFT, until clearly higher": 2}, "in_PBE0-D3(BJ)": {"bonds_to_the_centre": [{"ligand": "H", "count": 1, "distances_Å": {"Se–H": 1.483}, "bond_order": 0.94, "relaxed_force_constant_N_per_m": 309, "ligand's_intrinsic_charge_e": 0.03}, {"ligand": "NHtBu", "count": 1, "distances_Å": {"Se–N": 1.836}, "bond_order": 0.98, "relaxed_force_constant_N_per_m": 283, "ligand's_intrinsic_charge_e": -0.18}], "angles_degrees": {"H–Se–N": [101]}, "centre's_charge_e": {"intrinsic": 0.15, "Bader": 0.45}, "dipole_moment_D": 1.73, "highest_filled_level_eV": -6.64, "orbital_gap_eV": 6.23, "zero_point_energy_kJ_per_mol": 384.1, "entropy_at_298_K_J_per_mol_K": 376, "strongest_harmonic_infrared_bands_[cm⁻¹,km/mol]": [[577, 46], [2310, 54], [3042, 44], [3119, 43], [3137, 63]], "atoms_Å": "Se 0.000 0.000 0.000; H -0.294 1.257 0.729; C 3.812 -0.506 1.547; C 2.296 -0.420 1.685; C 1.930 0.708 2.644; C 1.748 -1.743 2.194; N 1.799 -0.189 0.318; H 4.271 -0.707 2.517; H 4.088 -1.305 0.857; H 4.226 0.433 1.172; H 0.847 0.785 2.760; H 2.306 1.667 2.280; H 2.358 0.530 3.632; H 2.031 -2.555 1.522; H 2.143 -1.957 3.188; H 0.660 -1.715 2.257; H 2.293 0.577 -0.119"}}, {"species": "SeH(NH2)", "name": "amidohydridoselenium", "formula": "H3NSe", "spin": "singlet", "starts_relaxed": {"by the learned potential": 24, "by DFT, until clearly higher": 4}, "in_PBE0-D3(BJ)": {"bonds_to_the_centre": [{"ligand": "H", "count": 1, "distances_Å": {"Se–H": 1.48}, "bond_order": 0.95, "relaxed_force_constant_N_per_m": 315, "ligand's_intrinsic_charge_e": 0.04}, {"ligand": "NH2", "count": 1, "distances_Å": {"Se–N": 1.843}, "bond_order": 1.0, "relaxed_force_constant_N_per_m": 282, "ligand's_intrinsic_charge_e": -0.19}], "angles_degrees": {"H–Se–N": [101]}, "centre's_charge_e": {"intrinsic": 0.15, "Bader": 0.46}, "dipole_moment_D": 1.78, "highest_filled_level_eV": -6.77, "orbital_gap_eV": 6.01, "zero_point_energy_kJ_per_mol": 89.1, "entropy_at_298_K_J_per_mol_K": 260, "strongest_harmonic_infrared_bands_[cm⁻¹,km/mol]": [[588, 73], [794, 26], [892, 33], [2329, 53], [3652, 29]], "atoms_Å": "Se 0.000 0.000 0.000; H 0.730 -0.440 1.211; N -1.571 0.612 0.744; H -2.050 -0.131 1.233; H -1.394 1.375 1.382"}}, {"species": "Me2C=CH2", "name": "isobutene", "formula": "C4H8", "smiles": "C=C(C)C", "spin": "singlet"}], "notes_on_the_results": {"doubts": ["ωB97M-V's barrier is 25 kJ/mol above CCSD(T)'s 275 (both electronic), so the main value is unsure."]}, "run_times": ["search over shapes, conformers and spins, with the learned potential OrbMol-v2, 3 runs (5 to 17 atoms): 18 to 85 s each on 4 vCPUs (AMD EPYC, Intel Xeon).", "PBE0-D3(BJ) relaxations and vibrations, in the DFT code (17 atoms): 133 s on 8 vCPUs (AMD EPYC).", "single points in four functionals, with PBE0's charges and bond orders, in the DFT code, 2 runs (17 atoms): 84 to 160 s each on 8 vCPUs (AMD EPYC).", "PBE0-D3(BJ) relaxations and vibrations, in the DFT code, 2 runs (5 to 12 atoms): 16 to 101 s each on 4 vCPUs (AMD EPYC).", "single points in four functionals, with PBE0's charges and bond orders, in the DFT code, 2 runs (5 to 12 atoms): 38 to 53 s each on 4 vCPUs (AMD EPYC).", "CCSD(T) in a triple-zeta basis, and MP2 in a quadruple-zeta one, in the DFT code, 2 runs (17 atoms): 163 to 176 s each on 16 vCPUs (AMD EPYC).", "CCSD(T) in a triple-zeta basis, and MP2 in a quadruple-zeta one, in the DFT code (5 atoms): 16 s on 4 vCPUs (AMD EPYC).", "CCSD(T) in a triple-zeta basis, and MP2 in a quadruple-zeta one, in the DFT code (12 atoms): 16 s on 8 vCPUs (AMD EPYC).", "search for the saddle point, with the learned potential OrbMol-v2 (17 atoms): 328 s on 4 vCPUs (AMD EPYC).", "PBE0-D3(BJ) saddle search and vibrations, in the DFT code (17 atoms): 104 s on 8 vCPUs (AMD EPYC)."]}